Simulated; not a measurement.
{"material": "NbCrN on InGaP₂(110)", "family": "metallic compounds on III–V and II–VI semiconductors", "design": {"semiconductor": "InGaP2", "face": "(110)", "contact": "NbCrN"}, "name": "NbCrN on InGaP₂(110)", "semiconductor": "InGaP2", "semiconductor_face": "(110)", "contact": "NbCrN", "contact_structure": "relaxed from COD 1528599", "contact_space_group": "P4/nmm", "spin": "none, so any magnetic order is left out", "terminating_element": null, "segregated_element": null, "method": "Periodic cells of alternating semiconductor and contact, each with two interfaces and its own orientation of the contact, which takes the strain. The learned potential PET-MAD chose each cell's endings and arrangement. Our DFT code then relaxed all but the semiconductor's middle in r²SCAN (PAW, 480 eV). A barrier joins r²SCAN's Fermi level to the bulk's HSE06 band edges through the electrostatic potential in that middle, with spin–orbit coupling in the valence edge. It and the interface energy are means of the cell's two interfaces. The interface energy is against the bulk semiconductor and the strained contact, whose strain energy is the learned potential's, at the chemical potentials given, which are in the middle of any range that is left free, and against the pure element for any added atoms. That with no reservoir has each cell at the potentials that favour it least, of those that the two crystals allow with the difference between the two mixed elements held as given. A relaxation has settled once its forces are under 0.12 eV/Å and the next step promises under 0.03 eV, or once they are under 0.35 eV/Å and two steps have gained under 0.03 eV.", "check_against_measurements": {"summary": "This method failed its comparison with measurements on such contacts. Against 47 published barriers of cleanly laid contacts on III–V crystals, nearly all pure metals and two on an antimony-covered face, it was 0.30 eV off (root mean square), and 0.19 eV too low on average. The difference between two contacts on one crystal was 0.22 eV off, which is worse than the 0.17 eV of predicting none, though the difference between two semiconductors under one metal did beat that. These compounds, the ordered alloys and interface energies are unchecked. So these values are this method's, and aren't known to be a real contact's.", "properties": {}}, "notes": ["every interface is clean and at 0 K; the search lets the outer 3 to 4 Å of each crystal mix, which for a reactive metal can take up most or all of the contact, as that may be only 11 Å thick", "the search is short and can miss the lowest arrangement, and the barriers have no image lowering or band bending", "the k-mesh is shifted to leave out the zone's centre, so states at a band's very edge aren't sampled; a negative barrier means that the Fermi level lies in the band, and its size is rough", "VASP supplied the band edges' small steps from the k-mesh to the true extrema, and the spin–orbit shift", "the two mixed elements' chemical potentials differ as the energies of formation of InP and GaP do, or as nearly as the contact allows", "InGaP₂ is an ordered crystal, which stands for the alloy with equal parts"], "electron_barrier_eV": 0.63, "hole_barrier_eV": 1.11, "hse06_band_gap_eV": 1.73, "interface_energy_J_per_m2": 0.42, "interface_energy_with_no_reservoir_J_per_m2": 2.15, "values_are": "means over the cells", "cells_without_a_result": 0, "barrier_standard_error_eV": 0.1, "barrier_standard_error_is": "from the 0.14 eV by which such a contact's cells usually scatter", "chemical_potentials_against_the_elements_eV": {"In": -0.35, "Ga": -0.64, "P": -0.35, "Nb": -0.89, "Cr": -0.89, "N": -0.89}, "cells": [{"contact_face": "(001)", "contact_strains_percent": [-0.2, -5.1], "area_angstrom2": 68.6, "formula": "Cr32Ga24In21N48Nb48P46", "electron_barrier_eV": 0.61, "hole_barrier_eV": 1.12, "interface_energy_J_per_m2": 0.26, "rough_electron_barriers_at_the_semiconductors_upper_and_lower_faces_from_the_field_in_its_middle_eV": [0.52, 0.7], "k_mesh": [6, 2, 1], "largest_force_eV_per_angstrom": 0.159, "relaxation_settled": true, "thickest_mixed_layer_angstrom": 0.0, "contact_atoms": 128, "contact_atoms_over_3.6_angstrom_from_the_semiconductors": 96, "structure_from_the_learned_potential": {"lattice_angstrom": [[0.0, 5.714, 0.0], [-12.006, 0.0, 0.0], [-5.63, 1.582, 50.806]], "species": ["Nb", "Nb", "Nb", "Nb", "Nb", "Nb", "Nb", "Nb", "N", "N", "N", "N", "N", "N", "N", "N", "N", "N", "N", "N", "N", "N", "N", "N", "Nb", "Nb", "Nb", "Nb", "Nb", "Nb", "Nb", "Nb", "P", "P", "P", "Ga", "P", "Ga", "Ga", "In", "In", "P", "In", "P", "P", "P", "P", "P", "Ga", "Ga", "Ga", "In", "In", "In", "P", "P", "P", "Ga", "P", "Ga", "P", "Ga", "P", "P", "In", "P", "In", "P", "In", "Ga", "P", "Ga", "P", "Ga", "P", "P", "In", "P", "In", "P", "In", "Ga", "P", "Ga", "P", "Ga", "P", "P", "In", "P", "In", "P", "In", "Ga", "P", "Ga", "P", "Ga", "P", "P", "P", "P", "In", "In", "In", "Ga", "Ga", "Ga", "P", "P", "P", "P", "In", "P", "P", "In", "In", "Ga", "P", "Ga", "Ga", "P", "P", "Nb", "Nb", "Nb", "Nb", "Nb", "Nb", "N", "Nb", "Nb", "N", "N", "N", "N", "N", "N", "N", "N", "N", "N", "N", "N", "N", "N", "N", "Nb", "Nb", "Nb", "Nb", "Nb", "Nb", "Nb", "Nb", "Cr", "Cr", "Cr", "Cr", "Cr", "Cr", "Cr", "Cr", "Cr", "Cr", "Cr", "Cr", "Cr", "Cr", "Cr", "Cr", "Nb", "Nb", "Nb", "Nb", "Nb", "Nb", "Nb", "Nb", "N", "N", "N", "N", "N", "N", "N", "N", "N", "N", "N", "N", "N", "N", "N", "N", "Nb", "Nb", "Nb", "Nb", "Nb", "Nb", "Nb", "Nb", "Cr", "Cr", "Cr", "Cr", "Cr", "Cr", "Cr", "Cr", "Cr", "Cr", "Cr", "Cr", "Cr", "Cr", "Cr", "Cr"], "cartesian_positions_angstrom": [[-2.871, 3.231, -19.28], [-8.867, 0.374, -19.261], [-8.868, 3.232, -19.249], [-11.884, 3.257, -19.231], [-5.861, 3.206, -19.238], [-11.879, 0.356, -19.227], [-2.872, 0.376, -19.238], [-5.864, 0.393, -19.229], [-4.363, 1.799, -19.063], [-7.376, 1.803, -19.036], [-10.364, 4.659, -19.019], [-1.376, 4.664, -19.028], [-10.382, 1.809, -18.979], [-7.356, 4.653, -18.98], [-1.357, 1.801, -18.984], [-4.382, 4.661, -18.988], [-2.888, 3.237, -17.128], [-8.858, 0.381, -17.016], [-2.892, 0.378, -16.965], [-11.874, 0.359, -16.895], [-5.857, 0.388, -16.892], [-8.874, 3.235, -16.859], [-5.857, 3.148, -16.837], [-11.872, 3.306, -16.83], [-7.385, 4.644, -16.72], [-10.345, 1.821, -16.717], [-4.316, 4.597, -16.46], [-1.445, 1.847, -16.437], [-1.378, 4.697, -16.243], [-4.391, 1.772, -16.17], [-10.338, 4.728, -16.169], [-7.379, 1.744, -16.089], [-2.807, 3.189, -14.664], [-9.797, 1.232, -14.308], [-1.555, 0.731, -14.191], [-7.844, 5.372, -14.13], [-5.947, 1.519, -14.033], [-3.911, 5.571, -13.961], [-11.644, 5.14, -13.88], [-9.897, 2.657, -12.096], [-2.072, 2.889, -12.111], [-8.014, 4.404, -12.007], [-5.962, 2.957, -11.968], [-4.015, 4.532, -11.847], [-11.9, 4.165, -11.824], [-1.988, 1.303, -10.093], [-9.979, 1.233, -10.023], [-6.023, 1.339, -10.005], [-7.985, 5.686, -9.975], [0.009, 5.673, -9.974], [-4.02, 5.784, -9.892], [-1.988, 2.833, -8.04], [-10.006, 2.838, -8.028], [-6.003, 2.864, -7.985], [-8.003, 4.39, -7.993], [0.001, 4.394, -7.983], [-3.99, 4.397, -7.978], [-8.004, 0.0, -6.003], [-10.005, 1.308, -6.003], [-4.002, 0.0, -6.003], [-6.003, 1.308, -6.003], [0.0, 0.0, -6.003], [-2.001, 1.308, -6.003], [-8.004, 4.406, -4.002], [-10.005, 2.857, -4.002], [-4.002, 4.406, -4.002], [-6.003, 2.857, -4.002], [0.0, 4.406, -4.002], [-2.001, 2.857, -4.002], [-8.004, 0.0, -2.001], [-10.005, 1.308, -2.001], [-4.002, 0.0, -2.001], [-6.003, 1.308, -2.001], [0.0, 0.0, -2.001], [-2.001, 1.308, -2.001], [-8.004, 4.406, 0.0], [-10.005, 2.857, 0.0], [-4.002, 4.406, 0.0], [-6.003, 2.857, 0.0], [0.0, 4.406, 0.0], [-2.001, 2.857, 0.0], [-8.004, 0.0, 2.001], [-10.005, 1.308, 2.001], [-4.002, 0.0, 2.001], [-6.003, 1.308, 2.001], [0.0, 0.0, 2.001], [-2.001, 1.308, 2.001], [-8.004, 4.406, 4.002], [-10.005, 2.857, 4.002], [-4.002, 4.406, 4.002], [-6.003, 2.857, 4.002], [0.0, 4.406, 4.002], [-2.001, 2.857, 4.002], [-8.004, 0.0, 6.003], [-10.005, 1.308, 6.003], [-4.002, 0.0, 6.003], [-6.003, 1.308, 6.003], [0.0, 0.0, 6.003], [-2.001, 1.308, 6.003], [-4.004, 4.383, 7.963], [-12.001, 4.399, 8.009], [-8.013, 4.398, 8.009], [-10.008, 2.84, 8.003], [-6.013, 2.849, 8.009], [-1.996, 2.849, 8.009], [-4.007, 5.689, 9.918], [-8.004, 5.718, 9.983], [-0.012, 5.718, 9.985], [-6.003, 1.281, 10.025], [-2.011, 1.282, 10.025], [-10.01, 1.305, 10.034], [-4.009, 4.294, 11.832], [-10.013, 2.967, 11.961], [-7.968, 4.436, 12.006], [-0.05, 4.435, 12.007], [-6.026, 2.775, 12.064], [-1.994, 2.774, 12.066], [-4.006, 5.402, 13.855], [-10.023, 1.486, 13.974], [-0.025, 5.468, 14.111], [-7.976, 5.463, 14.112], [-2.052, 1.285, 14.225], [-5.972, 1.297, 14.228], [-8.512, 1.868, 16.002], [-11.484, 1.875, 16.018], [-2.492, 4.894, 16.093], [-5.508, 4.891, 16.094], [-2.459, 1.97, 16.647], [-5.539, 1.969, 16.65], [-9.998, 3.286, 16.674], [-8.466, 4.787, 16.704], [-11.537, 4.788, 16.705], [-3.997, 3.481, 16.736], [-1.003, 3.379, 16.774], [-6.992, 3.379, 16.778], [-9.999, 0.595, 16.862], [-3.999, 0.471, 16.874], [-0.987, 0.534, 16.956], [-7.008, 0.532, 16.957], [-2.512, 1.963, 18.918], [-5.484, 1.963, 18.918], [-11.489, 4.807, 18.935], [-8.513, 4.807, 18.935], [-5.513, 4.815, 18.978], [-2.483, 4.815, 18.979], [-11.513, 1.957, 18.998], [-8.488, 1.957, 19.0], [-10.002, 0.557, 19.194], [-3.998, 3.422, 19.188], [-3.998, 0.501, 19.194], [-10.001, 3.351, 19.204], [-0.998, 3.384, 19.206], [-7.0, 3.384, 19.207], [-0.995, 0.53, 19.216], [-7.002, 0.53, 19.217], [-8.505, 4.817, 20.984], [-5.497, 4.816, 21.014], [-2.496, 4.816, 21.014], [-11.495, 4.817, 20.984], [-8.497, 1.959, 21.025], [-5.49, 1.96, 20.977], [-2.504, 1.96, 20.977], [-11.503, 1.959, 21.024], [-6.996, 0.53, 22.278], [-3.996, 0.536, 22.272], [-0.996, 0.53, 22.278], [-9.999, 0.524, 22.276], [-6.996, 3.387, 22.276], [-3.996, 3.383, 22.269], [-0.996, 3.387, 22.275], [-9.999, 3.392, 22.274], [-8.498, 4.814, 24.029], [-5.497, 4.814, 24.026], [-2.496, 4.814, 24.027], [-11.501, 4.813, 24.029], [-8.498, 1.957, 24.028], [-5.496, 1.957, 24.027], [-2.497, 1.957, 24.027], [-11.502, 1.957, 24.028], [-6.997, 0.528, 24.352], [-3.996, 0.527, 24.349], [-0.996, 0.528, 24.352], [-10.0, 0.529, 24.35], [-6.996, 3.385, 24.35], [-3.996, 3.386, 24.348], [-0.996, 3.385, 24.351], [-9.999, 3.384, 24.348], [-8.499, 4.815, 26.402], [-5.497, 4.816, 26.409], [-2.497, 4.815, 26.408], [-11.502, 4.814, 26.406], [-8.498, 1.958, 26.403], [-5.497, 1.958, 26.409], [-2.497, 1.958, 26.407], [-11.502, 1.959, 26.406], [-6.998, 0.53, 26.73], [-3.996, 0.53, 26.735], [-0.997, 0.53, 26.731], [-10.0, 0.53, 26.726], [-6.998, 3.387, 26.73], [-3.997, 3.387, 26.735], [-0.998, 3.386, 26.732], [-10.0, 3.387, 26.726], [-8.498, 4.817, 28.478], [-5.495, 4.813, 28.488], [-2.496, 4.817, 28.485], [-11.502, 4.82, 28.482], [-8.498, 1.959, 28.479], [-5.496, 1.963, 28.488], [-2.496, 1.959, 28.484], [-11.5, 1.954, 28.483], [-6.996, 0.535, 29.743], [-3.997, 0.53, 29.752], [-0.988, 0.53, 29.774], [-10.004, 0.533, 29.758], [-6.99, 3.384, 29.764], [-4.002, 3.387, 29.78], [-0.993, 3.386, 29.744], [-9.999, 3.383, 29.727]]}, "structure_relaxed_in_r2scan": {"lattice_angstrom": [[0.0, 5.714, 0.0], [-12.006, 0.0, 0.0], [-5.653, 1.618, 50.741]], "species": ["Nb", "Nb", "Nb", "Nb", "Nb", "Nb", "Nb", "Nb", "N", "N", "N", "N", "N", "N", "N", "N", "N", "N", "N", "N", "N", "N", "N", "N", "Nb", "Nb", "Nb", "Nb", "Nb", "Nb", "Nb", "Nb", "P", "P", "P", "Ga", "P", "Ga", "Ga", "In", "In", "P", "In", "P", "P", "P", "P", "P", "Ga", "Ga", "Ga", "In", "In", "In", "P", "P", "P", "Ga", "P", "Ga", "P", "Ga", "P", "P", "In", "P", "In", "P", "In", "Ga", "P", "Ga", "P", "Ga", "P", "P", "In", "P", "In", "P", "In", "Ga", "P", "Ga", "P", "Ga", "P", "P", "In", "P", "In", "P", "In", "Ga", "P", "Ga", "P", "Ga", "P", "P", "P", "P", "In", "In", "In", "Ga", "Ga", "Ga", "P", "P", "P", "P", "In", "P", "P", "In", "In", "Ga", "P", "Ga", "Ga", "P", "P", "Nb", "Nb", "Nb", "Nb", "Nb", "Nb", "N", "Nb", "Nb", "N", "N", "N", "N", "N", "N", "N", "N", "N", "N", "N", "N", "N", "N", "N", "Nb", "Nb", "Nb", "Nb", "Nb", "Nb", "Nb", "Nb", "Cr", "Cr", "Cr", "Cr", "Cr", "Cr", "Cr", "Cr", "Cr", "Cr", "Cr", "Cr", "Cr", "Cr", "Cr", "Cr", "Nb", "Nb", "Nb", "Nb", "Nb", "Nb", "Nb", "Nb", "N", "N", "N", "N", "N", "N", "N", "N", "N", "N", "N", "N", "N", "N", "N", "N", "Nb", "Nb", "Nb", "Nb", "Nb", "Nb", "Nb", "Nb", "Cr", "Cr", "Cr", "Cr", "Cr", "Cr", "Cr", "Cr", "Cr", "Cr", "Cr", "Cr", "Cr", "Cr", "Cr", "Cr"], "cartesian_positions_angstrom": [[-2.844, 3.207, -19.269], [-8.842, 0.35, -19.234], [-8.844, 3.213, -19.209], [-11.868, 3.23, -19.218], [-5.842, 3.189, -19.224], [-11.869, 0.333, -19.221], [-2.846, 0.352, -19.242], [-5.844, 0.366, -19.22], [-4.341, 1.777, -19.014], [-7.353, 1.78, -18.986], [-10.35, 4.639, -18.965], [-1.357, 4.639, -19.011], [-10.367, 1.782, -18.968], [-7.332, 4.635, -18.965], [-1.339, 1.78, -18.982], [-4.355, 4.637, -18.978], [-2.848, 3.202, -17.1], [-8.827, 0.356, -16.971], [-2.861, 0.351, -16.966], [-11.863, 0.314, -16.864], [-5.847, 0.374, -16.859], [-8.843, 3.209, -16.862], [-5.843, 3.147, -16.863], [-11.869, 3.259, -16.79], [-7.382, 4.636, -16.641], [-10.322, 1.788, -16.715], [-4.314, 4.603, -16.461], [-1.415, 1.786, -16.408], [-1.383, 4.642, -16.239], [-4.363, 1.779, -16.241], [-10.322, 4.671, -16.189], [-7.35, 1.763, -16.123], [-2.848, 3.171, -14.699], [-9.804, 1.247, -14.31], [-1.577, 0.664, -14.179], [-7.808, 5.426, -14.109], [-5.904, 1.559, -14.044], [-4.135, 5.567, -13.946], [-11.622, 5.119, -13.905], [-9.904, 2.667, -12.12], [-2.104, 2.872, -12.182], [-8.033, 4.414, -11.988], [-5.979, 2.974, -11.966], [-4.018, 4.531, -11.824], [-11.929, 4.148, -11.838], [-2.002, 1.321, -10.11], [-9.995, 1.243, -10.032], [-6.041, 1.352, -10.002], [-8.002, 5.692, -9.97], [-0.01, 5.669, -10.001], [-4.032, 5.805, -9.89], [-1.992, 2.838, -8.054], [-10.019, 2.839, -8.04], [-6.015, 2.874, -7.99], [-8.018, 4.395, -7.984], [-0.007, 4.404, -7.987], [-3.996, 4.404, -7.975], [-8.004, 0.0, -6.003], [-10.005, 1.308, -6.003], [-4.002, 0.0, -6.003], [-6.003, 1.308, -6.003], [0.0, 0.0, -6.003], [-2.001, 1.308, -6.003], [-8.004, 4.406, -4.002], [-10.005, 2.857, -4.002], [-4.002, 4.406, -4.002], [-6.003, 2.857, -4.002], [0.0, 4.406, -4.002], [-2.001, 2.857, -4.002], [-8.004, 0.0, -2.001], [-10.005, 1.308, -2.001], [-4.002, 0.0, -2.001], [-6.003, 1.308, -2.001], [0.0, 0.0, -2.001], [-2.001, 1.308, -2.001], [-8.004, 4.406, 0.0], [-10.005, 2.857, 0.0], [-4.002, 4.406, 0.0], [-6.003, 2.857, 0.0], [0.0, 4.406, 0.0], [-2.001, 2.857, 0.0], [-8.004, 0.0, 2.001], [-10.005, 1.308, 2.001], [-4.002, 0.0, 2.001], [-6.003, 1.308, 2.001], [0.0, 0.0, 2.001], [-2.001, 1.308, 2.001], [-8.004, 4.406, 4.002], [-10.005, 2.857, 4.002], [-4.002, 4.406, 4.002], [-6.003, 2.857, 4.002], [0.0, 4.406, 4.002], [-2.001, 2.857, 4.002], [-8.004, 0.0, 6.003], [-10.005, 1.308, 6.003], [-4.002, 0.0, 6.003], [-6.003, 1.308, 6.003], [0.0, 0.0, 6.003], [-2.001, 1.308, 6.003], [-4.002, 4.382, 7.967], [-12.0, 4.394, 8.001], [-8.008, 4.394, 8.001], [-10.005, 2.834, 8.018], [-6.009, 2.842, 8.026], [-1.994, 2.842, 8.026], [-4.001, 5.681, 9.94], [-7.991, 5.7, 9.994], [-0.012, 5.7, 9.994], [-5.997, 1.279, 10.038], [-2.005, 1.28, 10.038], [-10.004, 1.293, 10.037], [-4.001, 4.265, 11.849], [-10.004, 2.946, 11.971], [-7.955, 4.409, 12.001], [-0.047, 4.409, 12.001], [-6.018, 2.742, 12.119], [-1.984, 2.742, 12.119], [-4.0, 5.27, 13.911], [-10.006, 1.519, 14.025], [-0.022, 5.448, 14.126], [-7.976, 5.446, 14.127], [-2.018, 1.257, 14.252], [-5.985, 1.26, 14.254], [-8.537, 1.945, 16.036], [-11.465, 1.946, 16.041], [-2.478, 4.887, 16.139], [-5.523, 4.887, 16.138], [-2.468, 1.978, 16.632], [-5.531, 1.978, 16.634], [-10.001, 3.317, 16.745], [-8.462, 4.842, 16.712], [-11.542, 4.842, 16.712], [-3.999, 3.488, 16.713], [-0.994, 3.403, 16.819], [-7.004, 3.402, 16.818], [-10.002, 0.624, 16.847], [-3.999, 0.485, 16.833], [-0.97, 0.572, 16.945], [-7.028, 0.572, 16.946], [-2.523, 1.98, 18.917], [-5.475, 1.98, 18.917], [-11.482, 4.833, 18.954], [-8.522, 4.833, 18.954], [-5.507, 4.841, 18.933], [-2.49, 4.841, 18.933], [-11.513, 1.976, 18.988], [-8.491, 1.976, 18.988], [-10.002, 0.581, 19.208], [-3.999, 3.442, 19.173], [-3.999, 0.524, 19.202], [-10.002, 3.37, 19.192], [-1.001, 3.403, 19.171], [-6.997, 3.403, 19.17], [-0.999, 0.554, 19.205], [-6.999, 0.554, 19.205], [-8.505, 4.828, 20.976], [-5.503, 4.83, 20.982], [-2.494, 4.83, 20.983], [-11.499, 4.828, 20.977], [-8.493, 1.977, 21.004], [-5.491, 1.981, 20.962], [-2.506, 1.981, 20.963], [-11.511, 1.977, 21.004], [-6.997, 0.546, 22.258], [-3.998, 0.546, 22.251], [-1.0, 0.546, 22.26], [-10.002, 0.542, 22.26], [-6.997, 3.403, 22.254], [-3.998, 3.402, 22.248], [-1.0, 3.403, 22.256], [-10.002, 3.402, 22.257], [-8.501, 4.829, 24.003], [-5.497, 4.829, 24.001], [-2.499, 4.829, 24.002], [-11.503, 4.829, 24.004], [-8.501, 1.972, 24.005], [-5.497, 1.972, 24.0], [-2.499, 1.972, 24.001], [-11.503, 1.972, 24.006], [-6.998, 0.544, 24.331], [-3.998, 0.543, 24.33], [-0.998, 0.544, 24.336], [-10.002, 0.544, 24.333], [-6.998, 3.4, 24.327], [-3.998, 3.4, 24.327], [-0.998, 3.401, 24.33], [-10.002, 3.4, 24.329], [-8.5, 4.827, 26.362], [-5.497, 4.827, 26.377], [-2.498, 4.827, 26.38], [-11.504, 4.827, 26.374], [-8.501, 1.97, 26.368], [-5.497, 1.97, 26.374], [-2.498, 1.97, 26.374], [-11.503, 1.97, 26.376], [-7.0, 0.542, 26.693], [-3.997, 0.542, 26.705], [-0.998, 0.542, 26.704], [-10.001, 0.542, 26.696], [-7.0, 3.399, 26.696], [-3.998, 3.398, 26.706], [-0.998, 3.398, 26.703], [-10.001, 3.399, 26.695], [-8.5, 4.826, 28.436], [-5.497, 4.827, 28.455], [-2.498, 4.826, 28.459], [-11.504, 4.826, 28.451], [-8.499, 1.969, 28.442], [-5.496, 1.971, 28.453], [-2.498, 1.969, 28.454], [-11.506, 1.968, 28.452], [-6.996, 0.544, 29.694], [-3.994, 0.539, 29.726], [-0.992, 0.541, 29.729], [-10.013, 0.541, 29.71], [-6.988, 3.398, 29.709], [-4.001, 3.397, 29.742], [-1.001, 3.4, 29.717], [-10.005, 3.394, 29.694]]}}, {"contact_face": "(001)", "contact_strains_percent": [6.4, -5.1], "area_angstrom2": 91.5, "formula": "Cr40Ga28In28N60Nb61P57", "electron_barrier_eV": 0.64, "hole_barrier_eV": 1.09, "interface_energy_J_per_m2": 0.58, "rough_electron_barriers_at_the_semiconductors_upper_and_lower_faces_from_the_field_in_its_middle_eV": [0.71, 0.58], "k_mesh": [6, 2, 1], "largest_force_eV_per_angstrom": 0.086, "relaxation_settled": true, "thickest_mixed_layer_angstrom": 0.0, "contact_atoms": 161, "contact_atoms_over_3.6_angstrom_from_the_semiconductors": 121, "structure_from_the_learned_potential": {"lattice_angstrom": [[0.0, 5.714, 0.0], [-16.008, 0.0, 0.0], [6.72, -1.576, 48.429]], "species": ["Nb", "Nb", "Nb", "Nb", "Nb", "Nb", "Nb", "Nb", "Nb", "Nb", "N", "N", "N", "N", "N", "N", "N", "N", "N", "N", "N", "N", "N", "N", "Nb", "N", "N", "Nb", "Nb", "N", "N", "N", "N", "Nb", "Nb", "Nb", "Nb", "Nb", "Nb", "Nb", "Nb", "In", "P", "In", "P", "P", "In", "In", "P", "P", "P", "Ga", "P", "Ga", "Ga", "P", "Ga", "In", "In", "In", "In", "P", "P", "P", "P", "Ga", "P", "Ga", "P", "Ga", "P", "Ga", "P", "P", "In", "P", "In", "P", "In", "P", "In", "Ga", "P", "Ga", "P", "Ga", "P", "Ga", "P", "P", "In", "P", "In", "P", "In", "P", "In", "Ga", "P", "Ga", "P", "Ga", "P", "Ga", "P", "P", "In", "P", "In", "P", "In", "P", "In", "Ga", "P", "Ga", "P", "Ga", "P", "Ga", "P", "P", "P", "P", "P", "In", "In", "In", "In", "Ga", "Ga", "Ga", "Ga", "P", "P", "P", "P", "P", "P", "P", "P", "In", "In", "In", "In", "Ga", "P", "Ga", "Ga", "Ga", "P", "P", "P", "P", "Nb", "Nb", "Nb", "Nb", "Nb", "Nb", "Nb", "N", "N", "Nb", "Nb", "N", "N", "Nb", "N", "N", "N", "N", "N", "N", "N", "N", "N", "N", "N", "N", "N", "N", "N", "N", "Nb", "Nb", "Nb", "Nb", "Nb", "Nb", "Nb", "Nb", "Nb", "Nb", "Cr", "Cr", "Cr", "Cr", "Cr", "Cr", "Cr", "Cr", "Cr", "Cr", "Cr", "Cr", "Cr", "Cr", "Cr", "Cr", "Cr", "Cr", "Cr", "Cr", "Nb", "Nb", "Nb", "Nb", "Nb", "Nb", "Nb", "Nb", "Nb", "Nb", "N", "N", "N", "N", "N", "N", "N", "N", "N", "N", "N", "N", "N", "N", "N", "N", "N", "N", "N", "N", "Nb", "Nb", "Nb", "Nb", "Nb", "Nb", "Nb", "Nb", "Nb", "Nb", "Cr", "Cr", "Cr", "Cr", "Cr", "Cr", "Cr", "Cr", "Cr", "Cr", "Cr", "Cr", "Cr", "Cr", "Cr", "Cr", "Cr", "Cr", "Cr", "Cr"], "cartesian_positions_angstrom": [[-5.342, 0.559, -17.167], [-2.18, 3.413, -17.141], [-8.558, 3.433, -17.174], [-14.922, 3.438, -17.152], [-5.341, 3.401, -17.141], [-8.564, 0.53, -17.168], [-11.734, 3.455, -17.165], [-2.182, 0.552, -17.113], [-11.734, 0.514, -17.148], [-14.921, 0.531, -17.112], [-10.14, 4.838, -17.037], [-10.152, 1.984, -16.998], [-13.321, 1.986, -16.977], [-0.54, 1.984, -16.927], [-13.337, 4.841, -16.977], [-6.961, 1.973, -16.92], [-0.55, 4.842, -16.91], [-3.761, 4.843, -16.899], [-6.944, 4.844, -16.91], [-3.754, 1.976, -16.852], [-5.333, 3.401, -14.952], [-14.904, 3.442, -14.931], [-2.133, 3.44, -14.896], [-8.609, 3.429, -14.911], [-0.578, 1.983, -14.863], [-8.643, 0.538, -14.889], [-11.702, 3.466, -14.896], [-10.133, 1.988, -14.877], [-13.357, 1.953, -14.855], [-2.156, 0.552, -14.831], [-5.339, 0.56, -14.833], [-11.714, 0.495, -14.814], [-14.87, 0.53, -14.77], [-6.931, 1.978, -14.722], [-0.425, 4.872, -14.676], [-3.747, 4.858, -14.591], [-7.079, 4.877, -14.613], [-3.756, 2.024, -14.418], [-13.191, 4.783, -14.241], [-10.147, 4.818, -14.019], [-5.586, 0.349, -12.648], [-13.97, 2.728, -12.124], [-8.081, 4.844, -12.121], [-1.932, 2.524, -12.091], [-0.05, 4.35, -12.091], [-3.91, 4.283, -12.054], [-10.115, 2.57, -12.074], [-6.263, 3.011, -12.04], [-11.939, 4.635, -12.031], [-5.99, 1.268, -10.029], [-14.023, 1.32, -10.028], [0.006, 5.638, -10.069], [-1.954, 1.258, -9.935], [-3.92, 5.688, -9.997], [-12.017, 5.787, -9.976], [-10.027, 1.394, -9.892], [-8.056, 5.802, -9.939], [-5.978, 2.86, -8.007], [-14.016, 2.848, -8.0], [-1.968, 2.862, -7.988], [-10.026, 2.943, -7.918], [-3.991, 4.393, -8.015], [-15.988, 4.41, -8.015], [-7.985, 4.41, -8.017], [-12.034, 4.435, -8.01], [-12.006, 0.0, -6.003], [-14.007, 1.308, -6.003], [-8.004, 0.0, -6.003], [-10.005, 1.308, -6.003], [-4.002, 0.0, -6.003], [-6.003, 1.308, -6.003], [0.0, 0.0, -6.003], [-2.001, 1.308, -6.003], [-12.006, 4.406, -4.002], [-14.007, 2.857, -4.002], [-8.004, 4.406, -4.002], [-10.005, 2.857, -4.002], [-4.002, 4.406, -4.002], [-6.003, 2.857, -4.002], [0.0, 4.406, -4.002], [-2.001, 2.857, -4.002], [-12.006, 0.0, -2.001], [-14.007, 1.308, -2.001], [-8.004, 0.0, -2.001], [-10.005, 1.308, -2.001], [-4.002, 0.0, -2.001], [-6.003, 1.308, -2.001], [0.0, 0.0, -2.001], [-2.001, 1.308, -2.001], [-12.006, 4.406, 0.0], [-14.007, 2.857, 0.0], [-8.004, 4.406, 0.0], [-10.005, 2.857, 0.0], [-4.002, 4.406, 0.0], [-6.003, 2.857, 0.0], [0.0, 4.406, 0.0], [-2.001, 2.857, 0.0], [-12.006, 0.0, 2.001], [-14.007, 1.308, 2.001], [-8.004, 0.0, 2.001], [-10.005, 1.308, 2.001], [-4.002, 0.0, 2.001], [-6.003, 1.308, 2.001], [0.0, 0.0, 2.001], [-2.001, 1.308, 2.001], [-12.006, 4.406, 4.002], [-14.007, 2.857, 4.002], [-8.004, 4.406, 4.002], [-10.005, 2.857, 4.002], [-4.002, 4.406, 4.002], [-6.003, 2.857, 4.002], [0.0, 4.406, 4.002], [-2.001, 2.857, 4.002], [-12.006, 0.0, 6.003], [-14.007, 1.308, 6.003], [-8.004, 0.0, 6.003], [-10.005, 1.308, 6.003], [-4.002, 0.0, 6.003], [-6.003, 1.308, 6.003], [0.0, 0.0, 6.003], [-2.001, 1.308, 6.003], [-16.004, 4.379, 7.973], [-4.019, 4.37, 7.979], [-7.991, 4.416, 8.004], [-12.013, 4.409, 8.008], [-9.994, 2.882, 7.983], [-2.011, 2.836, 8.018], [-6.014, 2.832, 8.018], [-14.006, 2.831, 8.025], [-0.032, 5.662, 9.957], [-11.966, 5.785, 9.949], [-4.049, 5.635, 9.976], [-7.98, 5.754, 9.975], [-2.052, 1.203, 9.982], [-9.972, 1.356, 10.002], [-5.988, 1.315, 10.056], [-14.019, 1.284, 10.07], [-0.136, 4.188, 11.819], [-11.923, 4.517, 11.937], [-7.956, 4.47, 11.974], [-4.032, 4.374, 12.0], [-13.936, 2.979, 11.977], [-9.952, 2.945, 11.981], [-2.143, 2.673, 12.012], [-6.021, 2.831, 12.11], [-0.562, 5.243, 13.837], [-9.815, 1.508, 14.038], [-7.946, 5.474, 14.091], [-4.098, 5.47, 14.109], [-11.713, 5.386, 14.123], [-6.016, 1.383, 14.197], [-2.156, 1.258, 14.201], [-13.294, 1.92, 14.257], [-14.378, 5.768, 14.419], [-8.264, 1.749, 16.049], [-11.386, 1.805, 16.087], [-1.904, 4.779, 16.139], [-14.51, 1.762, 16.468], [-5.184, 1.838, 16.667], [-1.837, 1.874, 16.692], [-14.717, 4.695, 16.691], [-9.814, 3.198, 16.729], [-0.264, 3.287, 16.722], [-4.955, 4.677, 16.746], [-8.217, 4.666, 16.763], [-6.702, 3.244, 16.76], [-3.394, 3.29, 16.764], [-11.442, 4.687, 16.801], [-9.826, 0.443, 16.84], [-12.981, 3.254, 16.847], [-0.3, 0.395, 16.87], [-6.684, 0.408, 16.911], [-3.428, 0.422, 16.918], [-12.934, 0.438, 16.943], [-14.649, 1.838, 18.831], [-14.624, 4.699, 18.838], [-5.023, 1.84, 18.876], [-1.827, 4.694, 18.888], [-5.054, 4.693, 18.881], [-1.83, 1.845, 18.897], [-8.253, 4.691, 18.918], [-8.239, 1.834, 18.951], [-11.43, 1.841, 18.955], [-11.424, 4.691, 18.928], [-9.833, 3.225, 19.082], [-6.665, 3.243, 19.089], [-9.836, 0.446, 19.103], [-0.238, 3.278, 19.074], [-3.412, 3.29, 19.083], [-13.026, 3.24, 19.094], [-0.247, 0.397, 19.09], [-6.666, 0.429, 19.122], [-3.413, 0.391, 19.116], [-13.016, 0.445, 19.123], [-1.824, 1.845, 20.889], [-14.646, 1.844, 20.875], [-11.433, 1.843, 20.946], [-8.238, 1.842, 20.942], [-5.027, 1.844, 20.881], [-1.824, 4.697, 20.904], [-14.634, 4.698, 20.864], [-11.428, 4.696, 20.895], [-8.25, 4.696, 20.898], [-5.038, 4.696, 20.881], [-0.219, 3.267, 22.132], [-13.038, 3.27, 22.145], [-9.834, 3.273, 22.16], [-6.63, 3.27, 22.146], [-3.432, 3.266, 22.134], [-0.22, 0.413, 22.135], [-13.037, 0.408, 22.149], [-9.835, 0.405, 22.162], [-6.631, 0.408, 22.15], [-3.433, 0.414, 22.138], [-1.824, 1.837, 23.895], [-14.633, 1.837, 23.9], [-11.438, 1.836, 23.92], [-8.235, 1.837, 23.918], [-5.031, 1.837, 23.899], [-1.824, 4.694, 23.895], [-14.631, 4.694, 23.899], [-11.437, 4.694, 23.917], [-8.236, 4.694, 23.914], [-5.032, 4.694, 23.898], [-0.222, 3.266, 24.164], [-13.035, 3.265, 24.18], [-9.836, 3.264, 24.19], [-6.632, 3.265, 24.174], [-3.426, 3.266, 24.162], [-0.222, 0.408, 24.166], [-13.035, 0.408, 24.182], [-9.836, 0.409, 24.191], [-6.632, 0.408, 24.176], [-3.426, 0.408, 24.163], [-1.823, 1.839, 26.19], [-14.634, 1.839, 26.208], [-11.437, 1.839, 26.222], [-8.235, 1.84, 26.214], [-5.029, 1.84, 26.191], [-1.823, 4.696, 26.19], [-14.634, 4.696, 26.207], [-11.437, 4.696, 26.223], [-8.235, 4.696, 26.215], [-5.029, 4.696, 26.191], [-0.224, 3.268, 26.474], [-13.038, 3.268, 26.493], [-9.837, 3.267, 26.495], [-6.633, 3.268, 26.473], [-3.426, 3.268, 26.457], [-0.226, 0.41, 26.475], [-13.038, 0.41, 26.494], [-9.836, 0.411, 26.495], [-6.632, 0.411, 26.475], [-3.426, 0.411, 26.461], [-1.82, 1.838, 28.22], [-14.639, 1.84, 28.243], [-11.433, 1.84, 28.256], [-8.237, 1.838, 28.243], [-5.031, 1.836, 28.216], [-1.821, 4.7, 28.22], [-14.638, 4.697, 28.241], [-11.432, 4.697, 28.258], [-8.237, 4.701, 28.246], [-5.031, 4.704, 28.218], [-0.218, 3.266, 29.486], [-13.038, 3.266, 29.501], [-9.843, 3.268, 29.508], [-6.626, 3.27, 29.449], [-3.422, 3.268, 29.416], [-0.225, 0.409, 29.493], [-13.04, 0.409, 29.511], [-9.833, 0.409, 29.522], [-6.614, 0.411, 29.488], [-3.43, 0.411, 29.465]]}, "structure_relaxed_in_r2scan": {"lattice_angstrom": [[0.0, 5.714, 0.0], [-16.008, 0.0, 0.0], [6.688, -1.524, 48.256]], "species": ["Nb", "Nb", "Nb", "Nb", "Nb", "Nb", "Nb", "Nb", "Nb", "Nb", "N", "N", "N", "N", "N", "N", "N", "N", "N", "N", "N", "N", "N", "N", "Nb", "N", "N", "Nb", "Nb", "N", "N", "N", "N", "Nb", "Nb", "Nb", "Nb", "Nb", "Nb", "Nb", "Nb", "In", "P", "In", "P", "P", "In", "In", "P", "P", "P", "Ga", "P", "Ga", "Ga", "P", "Ga", "In", "In", "In", "In", "P", "P", "P", "P", "Ga", "P", "Ga", "P", "Ga", "P", "Ga", "P", "P", "In", "P", "In", "P", "In", "P", "In", "Ga", "P", "Ga", "P", "Ga", "P", "Ga", "P", "P", "In", "P", "In", "P", "In", "P", "In", "Ga", "P", "Ga", "P", "Ga", "P", "Ga", "P", "P", "In", "P", "In", "P", "In", "P", "In", "Ga", "P", "Ga", "P", "Ga", "P", "Ga", "P", "P", "P", "P", "P", "In", "In", "In", "In", "Ga", "Ga", "Ga", "Ga", "P", "P", "P", "P", "P", "P", "P", "P", "In", "In", "In", "In", "Ga", "P", "Ga", "Ga", "Ga", "P", "P", "P", "P", "Nb", "Nb", "Nb", "Nb", "Nb", "Nb", "Nb", "N", "N", "Nb", "Nb", "N", "N", "Nb", "N", "N", "N", "N", "N", "N", "N", "N", "N", "N", "N", "N", "N", "N", "N", "N", "Nb", "Nb", "Nb", "Nb", "Nb", "Nb", "Nb", "Nb", "Nb", "Nb", "Cr", "Cr", "Cr", "Cr", "Cr", "Cr", "Cr", "Cr", "Cr", "Cr", "Cr", "Cr", "Cr", "Cr", "Cr", "Cr", "Cr", "Cr", "Cr", "Cr", "Nb", "Nb", "Nb", "Nb", "Nb", "Nb", "Nb", "Nb", "Nb", "Nb", "N", "N", "N", "N", "N", "N", "N", "N", "N", "N", "N", "N", "N", "N", "N", "N", "N", "N", "N", "N", "Nb", "Nb", "Nb", "Nb", "Nb", "Nb", "Nb", "Nb", "Nb", "Nb", "Cr", "Cr", "Cr", "Cr", "Cr", "Cr", "Cr", "Cr", "Cr", "Cr", "Cr", "Cr", "Cr", "Cr", "Cr", "Cr", "Cr", "Cr", "Cr", "Cr"], "cartesian_positions_angstrom": [[-5.307, 0.499, -17.122], [-2.23, 3.359, -17.094], [-8.543, 3.387, -17.11], [-14.856, 3.389, -17.086], [-5.301, 3.359, -17.121], [-8.544, 0.467, -17.091], [-11.696, 3.389, -17.136], [-2.246, 0.5, -17.087], [-11.697, 0.467, -17.129], [-14.855, 0.472, -17.052], [-10.136, 4.782, -16.949], [-10.133, 1.928, -16.976], [-13.264, 1.929, -16.938], [-0.533, 1.93, -16.938], [-13.265, 4.784, -16.847], [-6.924, 1.928, -16.887], [-0.565, 4.788, -16.921], [-3.772, 4.789, -16.867], [-6.897, 4.787, -16.843], [-3.777, 1.93, -16.832], [-5.28, 3.349, -14.922], [-14.87, 3.381, -14.916], [-2.163, 3.375, -14.888], [-8.598, 3.366, -14.881], [-0.607, 1.925, -14.885], [-8.596, 0.485, -14.837], [-11.664, 3.382, -14.843], [-10.135, 1.94, -14.812], [-13.307, 1.915, -14.772], [-2.21, 0.503, -14.861], [-5.306, 0.525, -14.818], [-11.659, 0.456, -14.837], [-14.872, 0.494, -14.788], [-6.904, 1.954, -14.719], [-0.454, 4.798, -14.768], [-3.773, 4.795, -14.49], [-6.986, 4.793, -14.486], [-3.727, 1.938, -14.35], [-13.209, 4.786, -14.352], [-10.135, 4.792, -14.069], [-5.401, 0.342, -12.626], [-13.873, 2.71, -12.067], [-8.325, 4.746, -12.12], [-1.786, 2.444, -12.065], [0.032, 4.341, -12.103], [-3.838, 4.142, -12.026], [-10.154, 2.59, -12.028], [-6.286, 3.049, -12.069], [-11.914, 4.67, -12.093], [-6.048, 1.309, -10.097], [-14.024, 1.281, -9.992], [0.025, 5.585, -10.067], [-1.947, 1.199, -9.912], [-3.946, 5.681, -10.044], [-12.011, 5.76, -9.981], [-10.054, 1.383, -9.866], [-8.1, 5.788, -9.994], [-5.986, 2.845, -8.025], [-14.01, 2.832, -8.005], [-1.979, 2.854, -8.011], [-10.014, 2.949, -7.922], [-4.004, 4.397, -8.033], [-15.986, 4.386, -7.996], [-7.979, 4.424, -8.021], [-12.038, 4.423, -7.996], [-12.006, 0.0, -6.003], [-14.007, 1.308, -6.003], [-8.004, 0.0, -6.003], [-10.005, 1.308, -6.003], [-4.002, 0.0, -6.003], [-6.003, 1.308, -6.003], [0.0, 0.0, -6.003], [-2.001, 1.308, -6.003], [-12.006, 4.406, -4.002], [-14.007, 2.857, -4.002], [-8.004, 4.406, -4.002], [-10.005, 2.857, -4.002], [-4.002, 4.406, -4.002], [-6.003, 2.857, -4.002], [0.0, 4.406, -4.002], [-2.001, 2.857, -4.002], [-12.006, 0.0, -2.001], [-14.007, 1.308, -2.001], [-8.004, 0.0, -2.001], [-10.005, 1.308, -2.001], [-4.002, 0.0, -2.001], [-6.003, 1.308, -2.001], [0.0, 0.0, -2.001], [-2.001, 1.308, -2.001], [-12.006, 4.406, 0.0], [-14.007, 2.857, 0.0], [-8.004, 4.406, 0.0], [-10.005, 2.857, 0.0], [-4.002, 4.406, 0.0], [-6.003, 2.857, 0.0], [0.0, 4.406, 0.0], [-2.001, 2.857, 0.0], [-12.006, 0.0, 2.001], [-14.007, 1.308, 2.001], [-8.004, 0.0, 2.001], [-10.005, 1.308, 2.001], [-4.002, 0.0, 2.001], [-6.003, 1.308, 2.001], [0.0, 0.0, 2.001], [-2.001, 1.308, 2.001], [-12.006, 4.406, 4.002], [-14.007, 2.857, 4.002], [-8.004, 4.406, 4.002], [-10.005, 2.857, 4.002], [-4.002, 4.406, 4.002], [-6.003, 2.857, 4.002], [0.0, 4.406, 4.002], [-2.001, 2.857, 4.002], [-12.006, 0.0, 6.003], [-14.007, 1.308, 6.003], [-8.004, 0.0, 6.003], [-10.005, 1.308, 6.003], [-4.002, 0.0, 6.003], [-6.003, 1.308, 6.003], [0.0, 0.0, 6.003], [-2.001, 1.308, 6.003], [-16.004, 4.387, 7.971], [-4.014, 4.377, 7.973], [-7.989, 4.42, 7.992], [-12.014, 4.417, 8.001], [-9.995, 2.888, 7.99], [-2.007, 2.837, 8.033], [-6.009, 2.837, 8.025], [-14.006, 2.835, 8.039], [-0.018, 5.67, 9.964], [-11.971, 5.789, 9.954], [-4.046, 5.636, 9.983], [-7.977, 5.753, 9.971], [-2.046, 1.205, 9.988], [-9.973, 1.36, 9.998], [-5.987, 1.32, 10.053], [-14.014, 1.306, 10.085], [-0.122, 4.172, 11.807], [-11.924, 4.527, 11.945], [-7.949, 4.47, 11.954], [-4.029, 4.358, 11.99], [-13.915, 2.967, 12.041], [-9.948, 2.952, 11.976], [-2.137, 2.664, 12.034], [-6.022, 2.817, 12.136], [-0.584, 5.197, 13.831], [-9.777, 1.596, 14.09], [-7.967, 5.508, 14.075], [-4.148, 5.443, 14.119], [-11.576, 5.448, 14.104], [-6.028, 1.395, 14.232], [-2.189, 1.218, 14.187], [-13.258, 1.872, 14.281], [-14.422, 5.755, 14.45], [-8.286, 1.797, 16.149], [-11.377, 1.812, 16.15], [-1.879, 4.754, 16.17], [-14.532, 1.739, 16.524], [-5.152, 1.84, 16.757], [-1.845, 1.898, 16.617], [-14.703, 4.674, 16.704], [-9.836, 3.218, 16.787], [-0.292, 3.28, 16.72], [-4.967, 4.651, 16.798], [-8.24, 4.669, 16.679], [-6.741, 3.234, 16.791], [-3.371, 3.297, 16.781], [-11.447, 4.676, 16.746], [-9.843, 0.425, 16.833], [-12.961, 3.242, 16.866], [-0.354, 0.379, 16.866], [-6.731, 0.412, 16.902], [-3.405, 0.398, 16.889], [-12.926, 0.438, 16.919], [-14.688, 1.827, 18.805], [-14.65, 4.69, 18.833], [-5.017, 1.832, 18.897], [-1.814, 4.686, 18.836], [-5.063, 4.687, 18.903], [-1.823, 1.835, 18.877], [-8.297, 4.685, 18.902], [-8.291, 1.826, 18.877], [-11.412, 1.831, 18.908], [-11.416, 4.684, 18.927], [-9.842, 3.229, 19.094], [-6.729, 3.238, 19.051], [-9.845, 0.427, 19.111], [-0.269, 3.261, 19.044], [-3.361, 3.277, 19.048], [-13.015, 3.234, 19.071], [-0.287, 0.393, 19.077], [-6.73, 0.422, 19.082], [-3.363, 0.392, 19.077], [-13.011, 0.444, 19.087], [-1.831, 1.836, 20.86], [-14.662, 1.837, 20.827], [-11.431, 1.828, 20.905], [-8.262, 1.833, 20.893], [-5.036, 1.834, 20.831], [-1.83, 4.684, 20.868], [-14.655, 4.696, 20.823], [-11.44, 4.682, 20.874], [-8.273, 4.682, 20.876], [-5.043, 4.69, 20.834], [-0.229, 3.263, 22.066], [-13.055, 3.257, 22.081], [-9.848, 3.257, 22.108], [-6.643, 3.259, 22.077], [-3.438, 3.258, 22.065], [-0.229, 0.407, 22.074], [-13.043, 0.4, 22.087], [-9.845, 0.402, 22.109], [-6.646, 0.402, 22.085], [-3.44, 0.404, 22.074], [-1.833, 1.83, 23.826], [-14.646, 1.831, 23.824], [-11.442, 1.83, 23.856], [-8.252, 1.828, 23.851], [-5.047, 1.83, 23.822], [-1.833, 4.689, 23.825], [-14.646, 4.689, 23.824], [-11.439, 4.688, 23.849], [-8.25, 4.687, 23.847], [-5.044, 4.69, 23.823], [-0.236, 3.259, 24.086], [-13.046, 3.26, 24.098], [-9.843, 3.259, 24.128], [-6.649, 3.26, 24.093], [-3.438, 3.259, 24.076], [-0.235, 0.403, 24.091], [-13.045, 0.402, 24.102], [-9.843, 0.401, 24.13], [-6.65, 0.402, 24.099], [-3.437, 0.402, 24.083], [-1.839, 1.83, 26.12], [-14.645, 1.832, 26.12], [-11.454, 1.831, 26.148], [-8.235, 1.83, 26.15], [-5.043, 1.83, 26.105], [-1.841, 4.688, 26.123], [-14.644, 4.688, 26.121], [-11.452, 4.688, 26.149], [-8.236, 4.687, 26.153], [-5.042, 4.688, 26.107], [-0.232, 3.26, 26.384], [-13.054, 3.262, 26.396], [-9.843, 3.258, 26.412], [-6.631, 3.259, 26.392], [-3.447, 3.257, 26.37], [-0.232, 0.403, 26.387], [-13.056, 0.403, 26.4], [-9.846, 0.401, 26.415], [-6.631, 0.402, 26.397], [-3.448, 0.403, 26.38], [-1.83, 1.832, 28.133], [-14.656, 1.833, 28.14], [-11.457, 1.832, 28.158], [-8.242, 1.833, 28.161], [-5.037, 1.834, 28.125], [-1.825, 4.686, 28.137], [-14.654, 4.688, 28.143], [-11.458, 4.688, 28.161], [-8.238, 4.685, 28.168], [-5.036, 4.684, 28.127], [-0.231, 3.264, 29.376], [-13.073, 3.261, 29.362], [-9.86, 3.261, 29.404], [-6.615, 3.263, 29.367], [-3.438, 3.262, 29.319], [-0.226, 0.401, 29.387], [-13.067, 0.4, 29.369], [-9.864, 0.402, 29.407], [-6.607, 0.402, 29.364], [-3.426, 0.402, 29.347]]}}], "notes_on_the_results": {"notes": ["the search could add or remove atoms at the chemical potentials given, as if from a reservoir, and the interface energy includes what that gained; had the two crystals been their only source, with pure elements left over or the alloy's proportions shifted, the same cells would give 2.15 J/m², or less if those elements reacted in turn"]}, "run_times": ["structure search with the learned potential PET-MAD, 2 runs (219 to 274 atoms): 873 to 1,450 s each on 16 vCPUs (AMD EPYC).", "r²SCAN relaxation in our DFT code (219 atoms): 648 s on 16 vCPUs (Intel Xeon).", "r²SCAN single point in our DFT code (219 atoms): 434 s on 60 vCPUs (AMD EPYC).", "r²SCAN relaxation in our DFT code (274 atoms): 734 s on 60 vCPUs (AMD EPYC).", "r²SCAN single point in our DFT code (274 atoms): 242 s on 60 vCPUs (AMD EPYC)."]}